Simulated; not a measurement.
{"formula": "Ba3Zr2O7", "space_group": "I4/mmm", "property": "point defect", "of": {"defect": "F on O's site", "site": ["O", "4e", 0, 0, 0.307]}, "method": {"name": "HSE06 supercell at one k-point, with the atoms held where r²SCAN left them after a search in PBEsol, and corrected for its size", "program": "VASP 6.6.1, with our DFT code for the band gap and the permittivities, and pydefect 0.10.1 for the correction", "known_error": "Twenty donors' levels were 0.13 eV from measured ones on average, but the eight deeper than 0.1 eV were 0.3 off and the worst 1.2."}, "notes": ["Charges from +1 to −1 were calculated, in a supercell of 108 atoms whose images lie 12.6 Å apart. There, at one mean-value k-point, away from Γ, VASP relaxed nine defect structures with PBEsol, and then, with r²SCAN, the best at each charge that the defect held. A relaxation stops, often at its first step in the second functional, once it is predicted to gain under 4 meV more in the first or 8 meV in the second, and that gain is counted. One that runs out of steps may have up to 50 meV left. The size correction (after Kumagai and Oba) uses a static permittivity of 24 to 45 by axis. Of three sites it is on the one that is lowest at a charge of +1, by 0.17 and 0.49 eV in PBEsol. Its other charges were started only there, and on another site its levels may differ.", "Only the nearest neighbours are listed, so longer bonds may be left out.", "The remaining notes are on the crystal's structure and ground state.", "The gap in r²SCAN is typically 20 to 30% too narrow, by our tests."], "caution": "Some of these results are doubtful; see the notes after them.", "values": {"host_band_gap_eV": 4.68, "stable_charges": [1, 0], "transition_levels": [{"charges": "+1/0", "above_valence_band_eV": 4.68, "below_conduction_band_eV": 0.0, "kind": "shallow donor"}]}, "structure": {"cell": {"a": 4.204, "c": 21.853}, "sites": [["Ba", "2a", 0, 0, 0], ["Ba", "4e", 0, 0, 0.186], ["Zr", "4e", 0, 0, 0.4027], ["O", "2b", 0, 0, 0.5], ["O", "4e", 0, 0, 0.307], ["O", "8g", 0, 0.5, 0.0962]], "relaxed_in": "r²SCAN", "starting_structure": "a calculated one from the Materials Project"}, "ground_state": {"method": "r²SCAN", "program": "our DFT code", "energy_above_hull_meV_per_atom": 0, "magnetic_order": "none"}, "notes_on_the_results": {"notes": ["VASP then ran HSE06 on two of the defect's structures and on the perfect cell, with the atoms held. Those are the states that were stable in r²SCAN or might become so, and the hybrid hasn't tested any other charge. The valence-band top is the perfect cell's highest level, moved by r²SCAN's step from its k-point to the true top, and the gap of 4.7 eV is HSE06's by our DFT code.", "As the Fermi level rises through the gap, the defect's charge goes from +1 to 0. (+1/0) is shallow: no deeper state of its electron was found, and a hydrogen-like model with a calculated band mass of 0.54 free-electron masses binds it by under 0.01 eV. No negative state was found to be stable in the gap.", "Counting from the valence-band top, the study from r²SCAN's energies, in the same gap, has (+1/0) shallow, under 0.01 eV from the conduction-band bottom by a hydrogen-like model.", "At a charge of +1, it has 1 Zr at 2.32 Å and 5 Ba at 2.64 to 3.04 Å, where O had 1 Zr at 2.09 Å and 5 Ba at 2.64 to 2.98 Å.", "In HSE06 some of the charge is in a band at a charge of 0, so that state is left out.", "At a charge of −1 the extra electrons spread widely from each of the search's usual starting structures that settled in PBEsol, whose conduction band lies too low. So two distorted starting structures were relaxed again at a k-point where that band lies 0.42 eV higher. None gave a settled structure with those electrons localised in the gap. A DX centre isn't ruled out.", "These further numbers aren't settled. A state at a charge of 0 isn't counted, since some of the charge is in a band. If it is counted, then by HSE06's own states, at +1 and 0, (+1/0) lies 0.12 eV inside the conduction band. The energy of so spread an electron depends on the cell. At its one k-point, the perfect crystal's lowest empty level lies 0.26 eV above the conduction-band bottom, and the electron gains up to 0.08 eV by exchange with itself.", "A shallow level's depth isn't the hybrid's own, since the model takes its mass and permittivity from the study in r²SCAN. HSE06 often makes so wide a gap too narrow, by a few tenths of an eV or, in the widest, by over 2 eV, so levels may lie further from one edge or both than is given, and one just inside the true gap may be missed."]}, "run_times": {"this_property": ["Our DFT code, r²SCAN single point (12 atoms, 64 k-points): 7 s on 4 vCPUs (Intel Xeon 6975P-C).", "Our DFT code, HSE06 single point with band energies (12 atoms, 25 k-points, bands at 5 k-points): 49 s on 16 vCPUs (AMD EPYC).", "Our DFT code, r²SCAN single point with band energies (12 atoms, 147 k-points, bands at 4 k-points): 11 s on 4 vCPUs (AMD EPYC).", "Our DFT code, r²SCAN DFPT Γ-point phonons, permittivity and Born charges with their ground state (12 atoms, 64 k-points, further k-points of its own for the field's response): 58 s on 4 vCPUs (AMD EPYC).", "pydefect, finite-size charge corrections, 10 runs: 2 to 4 s each on 4 vCPUs (AMD EPYC), summing to 27 s.", "Its runs, timed or not, include those on the perfect crystal, and the semilocal search for the defect's structures."]}}